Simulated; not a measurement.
{"formula": "Li8CeO6", "space_group": "R-3", "property": "electric field gradients and quadrupole couplings", "method": {"name": "r²SCAN", "program": "dft", "known_error": "In our tests on 74 crystals, 83 quadrupole couplings of various elements lay typically 10% from the measured ones, and within 25% four times in five, though small ones can be far off."}, "notes": ["The gradients are for atoms at rest. Vzz is the tensor's principal value of largest size. A coupling is the size of eQVzz/h, for the isotope's tabulated quadrupole moment Q (Stone, IAEA, INDC(NDS)-0833, 2021). A site's number counts its element's sites in the structure's order.", "Spin–orbit coupling is left out, which can move the gradients at and beside Ce. In our tests it moved some heavy elements' by next to nothing, and Bi's in Bi₂Se₃ by over half.", "The remaining notes are on the crystal's structure and ground state.", "The gap in r²SCAN is typically 20 to 30% too narrow, by our tests."], "structure": {"cell": {"a": 5.584, "c": 16.079}, "sites": [["Li", "6c", 0, 0, 0.3573], ["Li", "18f", 0.0195, 0.3109, 0.2093], ["Ce", "3a", 0, 0, 0], ["O", "18f", 0.0059, 0.3562, 0.7526]], "relaxed_in": "r²SCAN", "starting_structure": "a calculated one from the Materials Project"}, "values": {"sites": {"Li1": {"Vzz_1e21_V_per_m2": 0.084, "asymmetry": 0.0, "Vzz_axis": "along c", "isotope": "7Li", "quadrupole_coupling_size_MHz": 0.081, "highest_NQR_line_MHz": 0.04}, "Li2": {"Vzz_1e21_V_per_m2": -0.128, "asymmetry": 0.59, "Vzz_axis": "towards a neighbouring O", "isotope": "7Li", "quadrupole_coupling_size_MHz": 0.124, "highest_NQR_line_MHz": 0.066}, "Ce": {"Vzz_1e21_V_per_m2": -12.4, "asymmetry": 0.0}, "O": {"Vzz_1e21_V_per_m2": -1.69, "asymmetry": 0.37, "isotope": "17O", "quadrupole_coupling_size_MHz": 1.05, "highest_NQR_line_MHz": 0.307}}}, "ground_state": {"method": "r²SCAN", "program": "dft", "energy_above_hull_meV_per_atom": 16, "magnetic_order": "none"}, "run_times": {"this_property": ["r²SCAN single point with electric field gradients (15 atoms, 320 k-points): 11 s on 4 vCPUs (AMD EPYC)."]}}